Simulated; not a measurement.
{"subject": "a clean grain boundary", "material": "Al (fcc)", "boundary": "Σ73 (661)[1-10] symmetric tilt boundary", "method": "Plane-wave PAW DFT in our DFT code, at 0 K, without vibrations or spin–orbit coupling. The cell is a periodic bicrystal of 166 atoms, with two equivalent boundaries about 20 Å apart. r²SCAN relaxed its atoms (to 0.01 eV/Å, from a shaken start in place of the program's test for saddles) and its third vector, with the other two held at r²SCAN's bulk lattice. The boundary's energy is the bicrystal's excess over the perfect crystal, on the same k-points in the plane. The work of separation is the energy to part one boundary into two faces in the same repeat, so it has no plastic work and no larger reconstruction. The faces are as the cut leaves them, and may keep part of the boundary. r²SCAN relaxed the faces on a coarser mesh, and their energy is on the bicrystal's. The values in PBEsol and RPBE are single points on r²SCAN's structures, scaled evenly to each method's own bulk volume. The bicrystal's mesh has 120 k-points, a Gaussian smearing of 0.15 eV is extrapolated to none, and the smooth cutoff's middle is 450 eV in r²SCAN, 450 eV in PBEsol and 450 eV in RPBE. The search for lower electronic states was on for these energies.", "search": "Potentials only proposed the structures. 1,455 trials, many with annealing, varied the grains' slide and the boundary's number of atoms, in one coincidence cell alone. Most ran on the learned potential NEP89, and the learned potential PET-MAD ranked the best. The first two searches, which were independent, ended on the same energy. r²SCAN relaxed 4 candidates, and this is the lowest that ended soundly, or the simplest within 0.003 J/m² plus 0.7% of it. The cut is the weakest that the potential found among 100 flat and wavy ones, with the two weakest compared in r²SCAN.", "lab_check": "This sort missed its lab check, of clean boundaries in metals. The median of three of our higher-energy boundaries stood for a polycrystal. The energies were measured hot, and ours are at 0 K. Works of separation are unchecked.", "our_tests": "These are of samples from all our crystals. Of 62 boundaries searched again, about three times as long and from other seeds, 4 fell by 3 to 5% in energy and no other by over 1%. In 30, grains 1.7 times as thick changed the energy by 1.3% on average (at most 6.5%), and the excess volume by 0.03 Å (10% of its mean). Relaxing 13 again, with no symmetry and the program's own tolerances and test for saddles, left 12 within 0.5%, while one grain of the other transformed. On six, VASP's r²SCAN was within 3% of our DFT code's in the work of separation, and in the energy within 4%, or 0.003 J/m² for a twin of 0.02.", "geometry": {"relation": "The upper grain is the lower one turned by 180° about the boundary's normal.", "disorientation_deg": 13.4, "lower_grain's_directions": {"x": "[1-10]", "y": "[1 1 -12]"}, "r²SCAN_lattice_constants_A": [3.995, 3.995, 3.995], "in_series": ["symmetric tilt about [1-10], at 166.6° (the tilt angle, which is 0° on (001))"]}, "boundary_energy_J_m2": {"r²SCAN": 0.481, "PBEsol": 0.416, "RPBE": 0.367}, "work_of_separation_J_m2": {"r²SCAN": 1.74, "PBEsol": 1.89, "RPBE": 1.44}, "agreement": "The methods agree on the sign of the boundary's energy, and span 24% of r²SCAN's value. The methods agree on the sign of the work of separation, and span 26% of r²SCAN's value.", "r²SCAN_plain_faces": {"about": "r²SCAN relaxed the perfect crystal's slab, 14 Å thick or more and in its smallest repeat, at the flat cut on this plane that the potential found weakest. Where the grains' planes differ, it's the mean of their two slabs. The work to those faces is the work of that cleaving less the boundary's energy.", "work_of_cleaving_the_perfect_crystal_J_m2": 2.23, "work_of_separation_to_those_faces_J_m2": 1.75}, "r²SCAN_form": {"about": "A bond joins atoms within 3.41 Å. An atom is disturbed if its nearest shells, of twelve or more atoms, lie, as a root mean square, over a tenth of the shortest bond from their places in either grain. A hole's radius is the distance from its middle to the nearest nucleus. Counts are for one boundary.", "excess_volume_A3_per_A2": 0.34, "repeat_in_coincidence_cells": 1, "repeat's_area_A2": 68.2, "the_boundary's_plane_is": "a glide plane", "disturbed_atoms_per_nm2": 14.7, "net_bonds_missing_per_nm2": 8.8, "bonds_cut_in_separation_per_nm2": 52.8, "shortest_distances_A": {"bicrystal": {"Al–Al": 2.58}, "bulk": {"Al–Al": 2.82}}, "roomiest_hole's_radius_A": {"bicrystal": 2.22, "bulk": 2.0}}, "r²SCAN_sites": {"about": "The 12 most disturbed of the boundary's unlike sites, and then the bulk's.", "columns": ["element", "height_over_the_boundary_A", "in_each_repeat", "bonds", "shortest_bond_A", "mean_bond_A", "voronoi_volume_A3"], "rows": [["Al", 0.6, 2, 10, 2.58, 2.75, 16.2], ["Al", 1.98, 2, 10, 2.58, 2.76, 16.6], ["Al", 0.7, 2, 12, 2.82, 2.96, 18.5], ["Al", 1.25, 2, 11, 2.73, 2.88, 18.0], ["Al", 2.68, 2, 11, 2.74, 2.87, 17.7], ["Al", 0.72, 2, 12, 2.75, 2.8, 15.5], ["Al", 0.68, 2, 12, 2.82, 2.84, 16.2], ["Al", 0.75, 2, 12, 2.82, 2.88, 16.8], ["Al", 2.14, 2, 12, 2.81, 2.88, 16.9], ["Al", 3.21, 2, 12, 2.63, 2.85, 16.1], ["Al", 2.15, 2, 12, 2.78, 2.84, 16.1], ["Al", 2.02, 2, 12, 2.75, 2.81, 15.7], ["Al", "bulk", null, 12, 2.82, 2.82, 15.9]]}, "r²SCAN_other_forms": [{"repeat_in_coincidence_cells": 1, "boundary_energy_J_m2": 0.505, "excess_volume_A3_per_A2": 0.35}], "r²SCAN_structure": {"about": "The relaxed bicrystal, in Cartesian Å. One boundary lies at z = 19.74, and the other at about 0.", "cell": [[2.825, 0.0, 0.0], [0.0, 24.134, 0.0], [0.0, 0.0, 39.475]], "atoms": ["Al 0.00 2.98 0.60", "Al 0.00 23.09 0.68", "Al 0.00 18.98 0.70", "Al 1.41 13.03 0.72", "Al 1.41 9.00 0.75", "Al 1.41 5.23 1.25", "Al 0.00 15.13 1.98", "Al 1.41 1.07 2.02", "Al 1.41 21.12 2.14", "Al 0.00 11.11 2.15", "Al 0.00 7.27 2.48", "Al 1.41 17.37 2.68", "Al 0.00 3.28 3.21", "Al 1.41 13.26 3.46", "Al 0.00 23.30 3.50", "Al 1.41 9.33 3.75", "Al 0.00 19.43 3.88", "Al 1.41 5.44 4.18", "Al 0.00 15.48 4.62", "Al 1.41 1.39 4.75", "Al 0.00 11.45 5.01", "Al 1.41 21.54 5.11", "Al 0.00 7.53 5.38", "Al 1.41 17.64 5.61", "Al 0.00 3.58 5.92", "Al 1.41 13.63 6.21", "Al 0.00 23.69 6.33", "Al 1.41 9.65 6.61", "Al 0.00 19.75 6.77", "Al 1.41 5.72 7.04", "Al 0.00 15.81 7.35", "Al 1.41 1.74 7.53", "Al 0.00 11.81 7.81", "Al 1.41 21.88 7.95", "Al 0.00 7.85 8.23", "Al 1.41 17.94 8.45", "Al 0.00 3.90 8.70", "Al 1.41 13.97 8.98", "Al 0.00 24.04 9.13", "Al 1.41 9.99 9.42", "Al 0.00 20.07 9.60", "Al 1.41 6.03 9.87", "Al 0.00 16.13 10.14", "Al 1.41 2.07 10.32", "Al 0.00 12.16 10.61", "Al 1.41 22.23 10.75", "Al 0.00 8.17 11.03", "Al 1.41 18.26 11.28", "Al 0.00 4.22 11.51", "Al 1.41 14.32 11.79", "Al 0.00 0.26 11.93", "Al 1.41 10.33 12.21", "Al 0.00 20.39 12.39", "Al 1.41 6.35 12.69", "Al 0.00 16.45 12.97", "Al 1.41 2.42 13.13", "Al 0.00 12.51 13.41", "Al 1.41 22.57 13.53", "Al 0.00 8.48 13.81", "Al 1.41 18.56 14.13", "Al 0.00 4.54 14.35", "Al 1.41 14.66 14.63", "Al 0.00 0.61 14.73", "Al 1.41 10.68 14.98", "Al 0.00 20.72 15.12", "Al 1.41 6.63 15.55", "Al 0.00 16.77 15.85", "Al 1.41 2.74 15.99", "Al 0.00 12.90 16.24", "Al 1.41 22.94 16.28", "Al 0.00 8.79 16.53", "Al 1.41 18.83 17.05", "Al 0.00 4.80 17.26", "Al 0.00 0.96 17.58", "Al 1.41 15.08 17.60", "Al 1.41 11.00 17.71", "Al 0.00 21.07 17.75", "Al 1.41 6.84 18.49", "Al 1.41 3.06 18.99", "Al 1.41 23.17 19.02", "Al 0.00 17.23 19.04", "Al 0.00 13.11 19.05", "Al 0.00 9.09 19.14", "Al 0.00 21.15 20.33", "Al 0.00 1.04 20.42", "Al 0.00 5.16 20.44", "Al 1.41 11.11 20.46", "Al 1.41 15.13 20.49", "Al 1.41 18.91 20.99", "Al 0.00 9.00 21.72", "Al 1.41 23.07 21.76", "Al 1.41 3.01 21.88", "Al 0.00 13.03 21.89", "Al 0.00 16.87 22.21", "Al 1.41 6.76 22.42", "Al 0.00 20.85 22.95", "Al 1.41 10.87 23.20", "Al 0.00 0.83 23.24", "Al 1.41 14.81 23.49", "Al 0.00 4.70 23.62", "Al 1.41 18.69 23.92", "Al 0.00 8.65 24.35", "Al 1.41 22.75 24.49", "Al 0.00 12.68 24.75", "Al 1.41 2.60 24.85", "Al 0.00 16.60 25.12", "Al 1.41 6.50 25.34", "Al 0.00 20.55 25.66", "Al 1.41 10.50 25.95", "Al 0.00 0.44 26.07", "Al 1.41 14.48 26.34", "Al 0.00 4.39 26.50", "Al 1.41 18.41 26.78", "Al 0.00 8.32 27.09", "Al 1.41 22.40 27.26", "Al 0.00 12.33 27.55", "Al 1.41 2.25 27.69", "Al 0.00 16.29 27.97", "Al 1.41 6.19 28.19", "Al 0.00 20.24 28.44", "Al 1.41 10.16 28.72", "Al 0.00 0.09 28.87", "Al 1.41 14.14 29.16", "Al 0.00 4.06 29.33", "Al 1.41 18.10 29.61", "Al 0.00 8.01 29.88", "Al 1.41 22.06 30.05", "Al 0.00 11.98 30.34", "Al 1.41 1.91 30.49", "Al 0.00 15.96 30.77", "Al 1.41 5.88 31.02", "Al 0.00 19.92 31.25", "Al 1.41 9.82 31.53", "Al 0.00 23.88 31.67", "Al 1.41 13.80 31.95", "Al 0.00 3.74 32.12", "Al 1.41 17.79 32.43", "Al 0.00 7.68 32.71", "Al 1.41 21.72 32.87", "Al 0.00 11.63 33.15", "Al 1.41 1.57 33.27", "Al 0.00 15.65 33.55", "Al 1.41 5.57 33.87", "Al 0.00 19.60 34.09", "Al 1.41 9.47 34.36", "Al 0.00 23.52 34.47", "Al 1.41 13.45 34.72", "Al 0.00 3.42 34.86", "Al 1.41 17.51 35.29", "Al 0.00 7.37 35.59", "Al 1.41 21.39 35.72", "Al 0.00 11.24 35.98", "Al 1.41 1.20 36.02", "Al 0.00 15.35 36.26", "Al 1.41 5.30 36.79", "Al 0.00 19.33 37.00", "Al 0.00 23.17 37.32", "Al 1.41 9.06 37.33", "Al 1.41 13.13 37.45", "Al 0.00 3.07 37.49", "Al 1.41 17.30 38.22", "Al 1.41 21.07 38.72", "Al 1.41 0.96 38.76", "Al 0.00 6.91 38.77", "Al 0.00 11.03 38.79", "Al 0.00 15.05 38.88"]}, "run_times": ["search for the boundary's low forms, on the learned potential NEP89 (in LAMMPS) and the learned potential PET-MAD, 2 runs: 609 to 618 s each on 16 vCPUs (AMD EPYC).", "r²SCAN relaxation of the bulk, in our DFT code (1 atoms): 8 s on 16 vCPUs (AMD EPYC).", "r²SCAN relaxation of one form of the boundary, with single points of it and of the perfect crystal, in our DFT code, 4 runs (166 atoms): 190 to 663 s each on 32 vCPUs (AMD EPYC, AMD EPYC 9755, Intel Xeon).", "r²SCAN single points of the bicrystal and the perfect crystal, in our DFT code, 2 runs (166 atoms): 561 to 584 s each on 32 vCPUs (AMD EPYC 9755).", "search for the weakest cut, on the learned potential PET-MAD (166 atoms): 123 s on 16 vCPUs (AMD EPYC).", "r²SCAN relaxation and single point of the cleaved cell, in our DFT code, 2 runs (166 atoms): 553 to 593 s each on 32 vCPUs (Intel Xeon).", "PBEsol relaxation of the bulk, in our DFT code (1 atoms): 8 s on 16 vCPUs (AMD EPYC).", "PBEsol single points of the bicrystal and the perfect crystal, in our DFT code (166 atoms): 338 s on 32 vCPUs (AMD EPYC 9755).", "PBEsol single point of the cleaved cell, in our DFT code (166 atoms): 461 s on 32 vCPUs (AMD EPYC 9755).", "RPBE relaxation of the bulk, in our DFT code (1 atoms): 9 s on 16 vCPUs (AMD EPYC).", "RPBE single points of the bicrystal and the perfect crystal, in our DFT code (166 atoms): 292 s on 32 vCPUs (AMD EPYC 9755).", "RPBE single point of the cleaved cell, in our DFT code (166 atoms): 1,281 s on 32 vCPUs (Intel Xeon).", "search for the perfect crystal's weakest flat cut, on the learned potential PET-MAD (60 atoms): 33 s on 8 vCPUs (AMD EPYC).", "r²SCAN relaxation and single point of the cleaved cell, in our DFT code (60 atoms): 232 s on 16 vCPUs (Intel Xeon)."]}